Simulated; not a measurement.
{"property": "binding of a point defect to a dislocation", "host": "Ge", "host_structure": "diamond-cubic", "dislocation": "90° Shockley partial", "burgers_vector": "1/6⟨112⟩, 2.32 Å long", "line": "⟨110⟩", "glide_plane": "{111}", "form": "glide set, with the double-period reconstruction", "defect": "Al in place of Ge", "series": ["Substitutes for Ge, and its vacancy, at the 90° Shockley partial (double period) in Ge, by defect", "Al in place of Ge at the dislocations of Ge, by dislocation", "Substitutional Al at the 90° Shockley partial (double period) in diamond-cubic elements, by host"], "definition": "The defect's energy in the perfect crystal less that at its best place found at the core, each over the same cell without it, so that a positive value means attraction. The defect is defined by the atoms added and removed, and may take any shape. The main value has the Fermi level at the middle of each method's own gap, and on each side the charge that HSE06 makes stable there, among those found. The cores' own bands keep their filling.", "cell": "A periodic cell of 576 atoms, 16.1 Å long along the line, has two straight dislocations of opposite sign, joined by a ribbon of intrinsic stacking fault. Each lies 20 Å from the nearest other, and the cell was strained to cancel its mean stress, except along the line. One dislocation takes the defect.", "method": "Plane-wave PAW DFT in our DFT code, at 0 K, with no vibrations or spin–orbit coupling. Every run has a cutoff of 330 eV (the middle of its fade, and below the program's default for many elements), with our DFT code's larger frozen core for Ge, and Gaussian smearing of 0.01 eV. r²SCAN relaxed the structures, at its own lattice. The values in HSE06 and a dielectric-dependent r²SCAN hybrid (5.6% exact exchange, which is 1/ε∞ in r²SCAN) are single points on those. Each supercell's energy follows our DFT code's search for lower electronic states, magnetic ones included. The reference is a perfect supercell of 576 atoms with the same length along the line. Forces are under 0.02 eV/Å, at the k-point (¼, ¼, ¼). Charged cells have Kumagai and Oba's correction, with r²SCAN's static permittivity (a mean of 17.7), and the two cells are aligned by the potential at the atoms farthest from the cores. A charge counts only where our own test finds its carriers bound to the defect, and not spread through the cell or along a core. A carrier that only a hybrid's own relaxation would trap is missed.", "search": "At the core the learned potential PET-MAD made 79 relaxations, from unlike sites and from random leaps. At each charge of the main search another learned potential relaxed 59 starts. DFT relaxed 11 structures: the lowest of those and some sites picked for their strain or bonding, and at other charges its own lowest and some with a bond opened. The perfect crystal was searched likewise, with 3 in DFT.", "known_errors": "This kind of calculation missed its small check against measurements. In Si, r²SCAN binds neutral O 44% and neutral B 90% more strongly than measured, and neutral Au 53% more weakly, though measurements average over sites. A weaker check of sites, mostly against images of nitride alloys, passed with 9 of 10: in eight cases in GaN, AlN and diamond (four from one experiment) r²SCAN puts the solute on the observed side of the core, as its size alone would, and in GaN it picks the dislocation that gathers more Al, but not the one that gathers more Mg. Binding energies in other hosts, and the charge levels, are unchecked. In 15 repeats, a cell with 1.8 times the atoms changed r²SCAN's binding by 0.025 eV (3%) on average, and by up to 0.08 eV (20%) for a charged dopant in GaAs. In 5, a longer line changed it by 0.016 eV (1%) on average. In 29 random cases, two searches from different seeds, one twice as wide and neither with exchanges of atoms, gave main values within 0.05 eV in 25. For a vacancy and an interstitial in SiC they differed by 0.6 and 0.7 eV (19 and 66%). In 6 cases the energy at some charge differed by over 0.1 eV, so the other charges and the levels are less sure. On 67 bindings in 14 semiconductors, r²SCAN in VASP differed by 0.024 eV (2%) on average, and at most by 0.18 eV (43%), for Cu in InP. That leaves out five in which VASP ended in another spin state, and those in which it gave no value. In 58 tests of r²SCAN, PBEsol and RPBE on small cells, these settings gave forces within 0.5% of those at 600 eV with the default cores.", "doubts": ["Some of these results are doubtful; see the notes after them."], "charge": {"at_the_core": -1, "in_the_perfect_crystal": -1}, "binding_energy_eV": {"r²SCAN": 0.32, "HSE06": 0.34, "dielectric-dependent r²SCAN hybrid": 0.34}, "agreement": "All find attraction. They span 0.02 eV, or 6% of their mean size.", "by_charge": {"+1": {"r²SCAN at the core": "leaves holes in a band", "r²SCAN in the perfect crystal": "leaves holes in a band"}, "0": {"r²SCAN at the core": "leaves holes in a band", "r²SCAN in the perfect crystal": "leaves holes in a band"}, "−1": {"r²SCAN at the core": "4 Ge at 2.47–2.56 Å, 0.0 μB", "r²SCAN in the perfect crystal": "4 Ge at 2.45 Å, 0.0 μB", "binding_eV": {"r²SCAN": 0.32, "HSE06": 0.34}}}, "charge_levels": {"about": "Transitions between the charges that count, in eV above the perfect crystal's valence edge, so with no shallow, hydrogen-like ones. HSE06 has only the charges that r²SCAN makes stable in or near its gap, at the core or in the crystal. The core's are given only within the window in which the clean core stays neutral, as judged by the clean array's bands and by opening a bond to trap two carriers.", "r²SCAN": {"crystal's_gap": 0.34, "in_the_perfect_crystal": "none found", "window": [0.02, 0.24], "at_the_core": "none found", "binding_eV_with_the_Fermi_level_at_the_window's_ends": [0.32, 0.32]}, "HSE06": {"crystal's_gap": 0.77, "in_the_perfect_crystal": "none found", "window": [0.04, 0.61], "at_the_core": "none found", "binding_eV_with_the_Fermi_level_at_the_window's_ends": [0.34, 0.34]}}, "by_place": {"about": "r²SCAN's binding at each unlike place that it relaxed, with the charge −1 there and in the perfect crystal.", "columns": ["x from the core's middle (Å)", "y", "the clean site's volume (% over the crystal's)", "nearest atoms", "binding (eV)"], "rows": [[2.4, 3.5, 7.2, "4 Ge at 2.47–2.56 Å", 0.32], [-1.1, 3.5, 5.2, "4 Ge at 2.45–2.55 Å", 0.29], [0.2, 2.8, 7.2, "4 Ge at 2.48–2.53 Å", 0.28], [0.8, -0.6, 0.6, "4 Ge at 2.42–2.53 Å", 0.12], [-9.2, 9.4, 0.2, "4 Ge at 2.45–2.46 Å", 0.02, "between the dislocations"], [-2.2, -3.9, -5.8, "4 Ge at 2.40–2.44 Å", -0.3]]}, "structures_in_r²SCAN": {"about": "Of the main states. Atoms are given in Å from the guest, with z along the line, and at the core y normal to {111}. The crystal's nearest neighbours are 2.46 Å apart. A Löwdin charge depends on its basis, and suits only a comparison of the two places.", "clean_core": {"period_ang": 8.03, "in_8.03_ang_of_line": {"rings_of_3_4_5_or_7_atoms": {"5": 4, "7": 8}, "atoms_without_their_four_usual_neighbours": {}}, "shortest_and_longest_bonds_ang": {"Ge–Ge": [2.4, 2.58]}, "least_and_greatest_bond_angle_deg": [94, 134]}, "at_the_core": {"ang_from_the_core's_middle": 4.3, "side": "away from the extra half-plane (stretched)", "clean_site's_Voronoi_volume_percent_over_the_crystal's": 7.2, "clean_site's_neighbours": {"Ge": 4}, "electron's_potential_energy_at_the_clean_site_over_the_far_atoms'_eV": -0.17, "nearest_atoms": "4 Ge at 2.47–2.56 Å", "ang_off_its_site": 0.03, "host_atoms_that_moved_over_0.3_bonds": 0, "Lowdin_charge_e": 0.15, "moment_added_to_the_cell_muB": 0.0, "charge_correction_eV": 0.04, "atoms": ["Al 0.00 0.00 0.00", "Ge 1.33 -0.68 1.97", "Ge 1.37 -0.70 -1.97", "Ge -0.01 2.52 -0.01", "Ge -2.44 -0.77 0.12", "Ge 1.62 -3.14 1.85", "Ge 0.18 0.14 -3.99", "Ge 0.18 0.14 4.02", "Ge -3.55 0.06 -1.93", "Ge -1.15 3.43 2.00", "Ge -1.15 3.44 -1.99", "Ge 2.32 3.44 -0.01", "Ge -3.56 0.05 2.13", "Ge 3.65 0.16 2.01", "Ge 0.66 -4.12 -0.27", "Ge 3.66 0.18 -2.02", "Ge 1.90 -3.12 -2.12"]}, "in_the_perfect_crystal": {"nearest_atoms": "4 Ge at 2.45 Å", "ang_off_its_site": 0.0, "host_atoms_that_moved_over_0.3_bonds": 0, "Lowdin_charge_e": 0.14, "moment_added_to_the_cell_muB": 0.0, "charge_correction_eV": 0.04, "atoms": ["Al 0.00 0.00 0.00", "Ge 1.16 -0.82 2.00", "Ge 1.16 -0.82 -2.00", "Ge 0.00 2.45 0.00", "Ge -2.31 -0.82 0.00", "Ge 0.02 -0.01 4.01", "Ge 0.02 -0.01 -4.01", "Ge 1.17 -3.27 2.02", "Ge -3.49 -0.01 1.99", "Ge -2.34 -3.27 0.00", "Ge -1.15 3.29 1.99", "Ge 3.47 -0.01 2.02", "Ge 1.17 -3.27 -2.03", "Ge 2.30 3.29 0.00", "Ge -3.49 -0.01 -1.99", "Ge 3.47 -0.01 -2.03", "Ge -1.15 3.29 -1.99"]}}, "notes_on_the_results": {"doubts": ["Our DFT code warned of gap_may_close in HSE06 and the dielectric-dependent r²SCAN hybrid."]}, "run_times": ["r²SCAN relaxation of the host alone in the dipole's cell, with a search for lower electronic states, in our DFT code (576 atoms): 376 s on 32 vCPUs (AMD EPYC).", "a search of a defect's sites and shapes, with the learned potential PET-MAD, 2 runs (576 atoms): 143 to 233 s each on 16 vCPUs (AMD EPYC).", "r²SCAN relaxation of the defect in the dipole's cell, with a search for lower electronic states, in our DFT code, 11 runs (576 atoms): 27 to 54 s each on one H100.", "relaxations with a learned potential, and not DFT, 6 runs (576 atoms): 4 to 10 s each on one shared H100.", "HSE06 single point of the defect in the dipole's cell, with a search for lower electronic states, in our DFT code (576 atoms): 53 s on one H100.", "HSE06 single point of the host alone in the dipole's cell, with a search for lower electronic states, in our DFT code (576 atoms): 48 s on one H200.", "r²SCAN relaxation of carriers that the clean core traps, in the dipole's cell, with a search for lower electronic states, in our DFT code, 2 runs (576 atoms): 417 to 443 s each on 32 vCPUs (AMD EPYC).", "dielectric-dependent r²SCAN hybrid single point of the defect in the dipole's cell, with a search for lower electronic states, in our DFT code (576 atoms): 67 s on one H100.", "dielectric-dependent r²SCAN hybrid single point of the host alone in the dipole's cell, with a search for lower electronic states, in our DFT code (576 atoms): 61 s on one H200.", "r²SCAN relaxation of the host alone in the perfect supercell, with a search for lower electronic states, in our DFT code (576 atoms): 359 s on 32 vCPUs (AMD EPYC).", "r²SCAN relaxation of the defect in the perfect supercell, with a search for lower electronic states, in our DFT code, 3 runs (576 atoms): 29 to 37 s each on one H100.", "HSE06 single point of the defect in the perfect supercell, with a search for lower electronic states, in our DFT code (576 atoms): 50 s on one H100.", "HSE06 single point of the host alone in the perfect supercell, with a search for lower electronic states, in our DFT code (576 atoms): 46 s on one H200.", "dielectric-dependent r²SCAN hybrid single point of the defect in the perfect supercell, with a search for lower electronic states, in our DFT code (576 atoms): 68 s on one H100.", "dielectric-dependent r²SCAN hybrid single point of the host alone in the perfect supercell, with a search for lower electronic states, in our DFT code (576 atoms): 62 s on one H200."]}